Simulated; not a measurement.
{"subject": "AlAs with Sn on 1.56% of the Al sites (3.4×10²⁰ cm⁻³)", "series": ["Dopants on 1.56% of the Al sites of AlAs (3.4×10²⁰ cm⁻³)", "Sn on Al in AlAs"], "host": {"name": "AlAs", "space_group": "F-43m", "conventional_vectors_ang": {"a": [5.679, 0.0, 0.0], "b": [0.0, 0.0, 5.679], "c": [0.0, -5.679, 0.0]}, "about": "Its lattice was relaxed beforehand in our DFT code, with r²SCAN.", "conduction_edge_at": "X", "valence_edge_at": "Γ"}, "cell": {"about": "One neutral dopant in a periodic cell with the undoped lattice, so the dopants form an ordered array, all of them substitutional, with no pairs, clusters or compensating defects. It doesn't show whether so much can be dissolved, or how much of it would be active in a real sample. In particular, one neutral dopant can't form a negative DX centre by taking another's electron.", "formula": "Al63As64Sn", "nearest_dopants_apart_ang": 16.1, "vectors_ang": [[0.0, 11.357, 11.357], [11.357, 0.0, 11.357], [11.357, 11.357, 0.0]]}, "structure": {"method": "r²SCAN in VASP 6.6.1 (our patched build), on a k-mesh of 3×3×3, through Γ, with our own optimiser. PBEsol first relaxed 6 starts with no symmetry in a cell of 64 atoms: the dopant on its site, with its neighbours moved out or in, with a bond broken in either of two ways, and shaken. r²SCAN then relaxed the lowest few there, each with the symmetry that it nearly had, and the best once more with no symmetry and a bond stretched. The lowest, and up to three others that might be lower at this concentration, were then relaxed in this cell. A form with less symmetry is taken only if it's lower by about 0.03 eV. In r²SCAN, a dopant whose valence differs from the replaced atom's began with a moment, and unless one is given lost it, or was lower without it. A hybrid's own relaxation, which wasn't run, might trap a carrier that this leaves free.", "site": "Al site, beside 4 As", "point_group": "-43m", "keeps_the_site's_symmetry": true, "dopant's_move_ang": 0.0, "bonds_ang": ["As 2.624", "As 2.624", "As 2.624", "As 2.624"], "the_replaced_atom's_bonds_ang": ["As 2.459", "As 2.459", "As 2.459", "As 2.459"], "atoms_near_the_dopant_ang": ["Sn 0.000 0.000 0.000", "As 1.515 -1.515 -1.515", "As 1.515 1.515 1.515", "As -1.515 -1.515 1.515", "As -1.515 1.515 -1.515", "Al 2.874 2.874 -0.020", "Al -2.874 -2.874 -0.020", "Al 2.874 -0.020 2.874", "Al 0.019 -2.874 2.874", "Al -2.874 -0.020 -2.874", "Al 0.019 2.874 -2.874", "Al -0.020 2.874 2.874", "Al -2.874 0.019 2.874", "Al -2.874 2.874 0.019", "Al -0.020 -2.874 -2.874", "Al 2.874 0.019 -2.874", "Al 2.874 -2.874 0.019"]}, "lattice_strain": {"method": "r²SCAN in VASP 6.6.1 (our patched build): the doped cell's stress, less the undoped cell's and corrected for the plane waves' cutoff and the forces left on its atoms, over the host's stiffness. This is the strain that would free the cell, to first order, averaged over the dopant's orientations. It includes the free carriers' own effect. The bands below are at the undoped lattice, and the gap's further change is the undoped host's under this strain, in r²SCAN.", "known_error": "Against measured lattices, for 17 dopants in Si, Ge, diamond, GaAs, GaSb and two oxides, the median error in the strain over the dopants' density was 0.25 Å³, or 9%, with every sign right, which passed our check. In those oxides, Nb's in SrTiO₃ was 1% too large, and Sn's in In₂O₃ 37% too small. It has no layered host.", "mean_linear_strain_percent": 0.107, "linear_strain_over_the_dopants'_density_ang3": 3.15, "gap's_further_change_eV": 0.005}, "bands": {"method": "Each method is a self-consistent run in VASP 6.6.1 (our patched build) on the structure above, with a Gaussian smearing of 0.08 eV and no spin–orbit coupling. Our own script unfolds its orbitals by projecting them on the host's Bloch states. A doped cell's band edge is where most of the weight of the host's edge state has gone, so the dopant's own states may lie in the gap beyond it. Where the dopant splits degenerate states, an edge or valley is the mean of those that fold onto one k-point of the cell. Changes are from the same cell with no dopant, and an edge's own shift is against the mean potential at the cores of the host's atoms beyond the dopant's neighbours. A share on an atom is that of the weight within all the atoms' spheres. Carriers count as free where over half of their orbital (or 35%, if that gives a whole number of them) lies on the host's few states nearest the edge, or nearly all on its nearest dozen, and the edge itself holds some. Two filled orbitals that share one such state evenly count as one. The plane waves reach 330 eV, with the PAW files Al_GW, As_GW and Sn_d. The undoped host's Fermi surface for that many carriers comes from fine k-meshes of its primitive cell, in the same method, at 0 K, and gives the rigid bands' values. The unfolded band's shift and slope at 2 pairs of k-points then give the values with the dopant, and those with the same carriers in a uniform background in its place. Those points lie away from the array's Bragg planes, on HSE06's surface for the nearest of 0.5, 1, 2 or 3 carriers in the cell. An ordered array also slows an orbital just by mixing in the host's states that it folds nearby, as a random alloy wouldn't. So the slope is divided by that which the same mixture of up to 14 of the nearest would have in the rigid bands. The Fermi level and the edges keep the array's repulsion between those states, except among nearly level ones, whose mean is taken. The optical mass is ne²/ε₀ωp², with ωp unscreened, so a measured plasma edge lies lower by about √ε∞. It has no enhancement by phonons. None of these functionals has the carriers' dynamical screening, which narrows a real doped crystal's gap, and only the hybrid has part of their exchange. Levels are from the doped cell's valence edge, and their ranges are over the k-points that were run. The dopant's own are the states with over a quarter of their weight on it, within the energies that were looked at.", "known_error": "The masses missed our check against measured plasma energies: for 10 pairs of host and dopant, HSE06's median error was 32%, and the meta-GGAs' 19 to 34%. In HSE06, Mo in In₂O₃ got no mass, and counts as a miss. P in Ge was within 1%, Sn in In₂O₃ about 10% too light, C in GaAs 45% too heavy, and Nb in SrTiO₃ 65% too light. Two labs' masses for Al in ZnO themselves differ by a factor of 1.8. The rise of the absorption edge, or of the Fermi level over the valence edge, missed our check: for 10 donors in oxides and GaN, HSE06's was always above the measured one, by a median of 0.24 eV, or 82%, and the meta-GGAs' by 0.23 to 0.29 eV. It had the right order in 39 of the 41 pairs of one lab's samples that differ by over 0.05 eV. The gap's narrowing by carriers missed our check: for Si in β-Ga₂O₃ and Zn in GaAs, HSE06 gave only about 12% of that inferred from measurements, and the meta-GGAs about 5%. Which of a dopant's carriers are bound, and its own levels, weren't checked against measurements, and one dopant in a cell can't be a mixture of charge states. Mo on 6.25% of In₂O₃'s In sites has no free electrons here in HSE06, though measured Mo-doped films have 2 to 5×10²⁰ cm⁻³. In our tests on F in ZnO and Al in Si, a cutoff of 620 eV with finer grids moved the meta-GGAs' change of gap, Fermi level and mass by at most 1%. For Al in 54 atoms of Si, a finer k-mesh moved HSE06's by 3%, 1% and under 1%. The array's shape matters. For 147 dopants in two shapes of cell, scaled to one concentration, r²SCAN's change of gap differed by a median of 0.012 eV (28% of it), and for one in ten by over 0.04 eV, or more than its own size. Between two shapes of cell, for 120 donors and acceptors in r²SCAN, the dopant's effect on the Fermi level differed by a median of 0.006 eV (2% of its depth), and for one in ten by over 0.04 eV (9%). Its effect on the mass differed by under 4% of the mass for nine in ten.", "r²SCAN, a meta-GGA": {"k_mesh": "5×5×5, through Γ", "spin": "It was started with a moment, and lost it.", "outcome": "The dopant mixes so strongly with the host's conduction band that its electrons are neither clearly free nor clearly bound, so they are given no number, Fermi level or mass.", "undoped_gap_eV": 1.808, "gap_change_eV": -0.01, "conduction_edge": {"shift_eV": -0.027, "weight_kept_percent": 99, "on_the_dopant_percent": 3.1}, "valence_edge": {"shift_eV": -0.017, "weight_kept_percent": 99, "on_the_dopant_percent": 0.4}, "conduction_band_at_the_level_that_one_electron_for_each_dopant_would_reach": {"slope_over_the_undoped_band's": 0.93, "at_each_pair_of_k_points": [0.93, 0.93], "with_only_the_seven_nearest_put_down_to_the_array": 0.92, "with_the_array's_own_slowing": 0.9, "weight_kept_percent": 84, "on_the_dopant_percent": 12.0, "mostly_in_its_shell": "s", "on_the_replaced_atom_when_undoped_percent": 0.9}, "notes": ["It may also have a state with a moment, as another method does. Their energies weren't compared."]}, "TASK, a meta-GGA made for band gaps": {"k_mesh": "5×5×5, through Γ", "spin": "It was started with a moment, and the array's moments are all parallel. An edge's level is the two spins' mean.", "outcome": "States that aren't host-like lie at the Fermi level and pin it, so each dopant gives about 0.22 free electrons to the host's conduction band, or 7.5×10¹⁹ cm⁻³. That is our estimate of what the band holds once it has one Fermi level with those states, whose own levels are held fixed. The run's coarse k-mesh counts 0.26. It's more sensitive still to the dopant's bonds, which are r²SCAN's in every method. ", "moment_bohr_magnetons": {"cell": 0.71, "in_the_dopant's_sphere": 0.11, "in_its_neighbours'": 0.18}, "undoped_gap_eV": 2.451, "gap_change_eV": -0.016, "conduction_edge": {"shift_eV": -0.025, "weight_kept_percent": 100, "on_the_dopant_percent": 2.6, "minority_spin_over_majority_eV": 0.014}, "valence_edge": {"shift_eV": -0.009, "weight_kept_percent": 99, "on_the_dopant_percent": 0.6, "minority_spin_over_majority_eV": 0.006}, "free_electrons": {"with_the_dopant": {"fermi_level_above_the_conduction_edge_eV": 0.086, "fermi_level_above_the_valence_edge_eV": 2.521}, "undoped_with_rigid_bands": {"fermi_level_above_the_conduction_edge_eV": 0.089, "optical_mass_in_electron_masses": 0.321, "unscreened_plasma_energy_eV": 0.568, "states_at_the_fermi_level_per_eV_cm3": 1.3e+21}}, "conduction_band_at_the_level_that_0.5_electrons_for_each_dopant_would_reach": {"slope_over_the_undoped_band's": 0.96, "at_each_pair_of_k_points": [0.98, 0.95], "with_only_the_seven_nearest_put_down_to_the_array": 0.96, "with_the_array's_own_slowing": 0.94, "weight_kept_percent": 87, "on_the_dopant_percent": 8.7, "mostly_in_its_shell": "s", "on_the_replaced_atom_when_undoped_percent": 0.8}, "dopant's_own_levels": [{"shell": "s", "lies": "in the conduction band", "spin": "majority", "mean_eV": 2.46, "range_eV": [2.22, 2.54], "filled_percent": 73, "on_the_dopant_percent": 31}], "energies_looked_at_eV": [-1.0, 4.5], "notes": ["The sampled k-points lie too far beyond this Fermi surface to give a mass with the dopant."]}, "LAK, a meta-GGA made for gaps and bonding": {"k_mesh": "5×5×5, through Γ", "spin": "It was started with a moment, and the array's moments are all parallel. An edge's level is the two spins' mean.", "outcome": "The dopant mixes so strongly with the host's conduction band that its electrons are neither clearly free nor clearly bound, so they are given no number, Fermi level or mass.", "undoped_gap_eV": 2.168, "gap_change_eV": -0.009, "conduction_edge": {"shift_eV": -0.025, "weight_kept_percent": 99, "on_the_dopant_percent": 3.2, "minority_spin_over_majority_eV": 0.002}, "valence_edge": {"shift_eV": -0.016, "weight_kept_percent": 99, "on_the_dopant_percent": 0.5, "minority_spin_over_majority_eV": 0.001}}, "no_result": {"HSE06": "It wasn't run in this cell."}}, "run_times": ["PBEsol relaxation of a doped cell in VASP, 6 runs (64 atoms): 168 to 367 s each on 8 vCPUs (AMD EPYC, Intel Xeon).", "r²SCAN relaxation of a doped cell in VASP (64 atoms): 536 s on 16 vCPUs (AMD EPYC).", "r²SCAN relaxation of a doped cell in VASP, 3 runs (64 to 128 atoms): 808 to 1,572 s each on 32 vCPUs (Intel Xeon).", "r²SCAN bands of the doped cell in VASP, 2 runs (128 atoms): 1,182 to 2,098 s each on 32 vCPUs (AMD EPYC, Intel Xeon).", "r²SCAN stress of the doped cell in VASP (128 atoms): 4,615 s on 32 vCPUs (AMD EPYC).", "r²SCAN stress of the undoped cell in VASP (128 atoms): 2,025 s on 32 vCPUs (Intel Xeon).", "r²SCAN bands of the undoped cell in VASP (128 atoms): 1,051 s on 32 vCPUs (AMD EPYC).", "r²SCAN bands of the undoped cell with carriers in a uniform background in VASP (128 atoms): 1,891 s on 32 vCPUs (AMD EPYC).", "TASK bands of the doped cell in VASP (128 atoms): 6,607 s on 32 vCPUs (AMD EPYC).", "TASK bands of the undoped cell in VASP (128 atoms): 1,496 s on 32 vCPUs (AMD EPYC).", "LAK bands of the doped cell in VASP (128 atoms): 2,156 s on 32 vCPUs (AMD EPYC).", "LAK bands of the undoped cell in VASP (128 atoms): 1,605 s on 32 vCPUs (AMD EPYC)."]}